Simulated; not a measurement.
{"formula": "Mg2AuGa2", "space_group": "C2/m", "property": "orbital make-up of the electronic states", "method": {"name": "r²SCAN, with Löwdin's projections of the states", "program": "our DFT code", "known_error": "In our tests on 61 crystals, our DFT code and VASP agreed within 0.05 eV on a centre and 1 point on a share nine times in ten, but another choice of orbitals often changes a share by 10 to 60% of itself, and typically moves a centre by 0.1 eV, or by 0.3 for an early metal's d and 0.7 for a metal's p."}, "notes": ["Our DFT code projects the states on free atoms' orbitals, made orthogonal by Löwdin's method, and our own script averages over energy, so counts and shares are approximate.", "A shell's centre is the mean energy of the middle 80% of its filled states, over all its element's atoms, and its marks are the means around their 10% and 90% points. Its count includes its share of the bonds, so a formally empty shell has one too.", "Energies are from the Fermi level, and states are counted down to −12 eV, or −17 for Ga 4s and Ga 4p. A shell may have gaps between its marks, so its centre is a mean and needn't be a level. Weight in a distant band can pull a mark far out, and the centre too.", "Densities of states are of both spins, and are converged to about 5%, except beside narrow peaks and in dips. Those at the Fermi level are averaged over about 0.1 eV, so beside a steep edge they take in its tail.", "The rest of the states lies in shells that aren't named, such as most elements' outer s, or in no orbital, as between the atoms. Most metals' empty p shells aren't projected on, so their neighbours' counts and shares take in part of that weight.", "These states are calculated without spin–orbit coupling, which would split Au 5d."], "caution": "The crystal's structure or ground state is in some doubt; see the notes after the results.", "values": {"filled_shells": {"Au 5d": {"electrons_per_atom": 9.6, "centre_eV": -5.57, "lower_mark_eV": -6.5, "upper_mark_eV": -4.4}, "Ga 4s": {"electrons_per_atom": 1.4, "centre_eV": -6.45, "lower_mark_eV": -9.3, "upper_mark_eV": -1.9}, "Ga 4p": {"electrons_per_atom": 2.9, "centre_eV": -3.08, "lower_mark_eV": -7.1, "upper_mark_eV": -0.5}}, "states_at_the_fermi_level_per_eV_per_atom": 0.29, "mean_states_per_eV_per_atom_in_ranges_from_the_fermi_level": {"−1.5 to 0 eV": 0.35, "−0.3 to 0 eV": 0.3, "0 to 0.3 eV": 0.3, "0 to 1.5 eV": 0.29}, "shares_at_the_fermi_level_percent": {"Ga 4p": 64, "Ga 4s": 7, "Au 5d": 5, "the rest": 24}, "states_at_the_fermi_level_per_eV_per_atom_of_its_element": {"Au 5d": 0.068, "Ga 4s": 0.051, "Ga 4p": 0.47}}, "structure": {"cell": {"a": 9.761, "b": 4.003, "c": 10.515, "beta": 112.38}, "sites": [["Mg", "4i", 0.0158, 0, 0.1948], ["Mg", "4i", 0.1852, 0, 0.6119], ["Au", "4i", 0.2961, 0, 0.1822], ["Ga", "4i", 0.3579, 0, 0.9545], ["Ga", "4i", 0.4592, 0, 0.5997]], "relaxed_in": "r²SCAN", "starting_structure": "a calculated one from the Alexandria database"}, "ground_state": {"method": "r²SCAN", "program": "our DFT code", "energy_above_hull_meV_per_atom": 26, "magnetic_order": "none"}, "notes_on_the_results": {"notes": ["Within 1.5 eV of the Fermi level the density of states, per eV and atom and averaged over about 0.1 eV, is highest (0.39) at −1.45 eV. Within 1.5 eV of the Fermi level it is lowest (0.26) at +1.45 eV.", "The remaining notes are on the crystal's structure and ground state.", "Started from a learned potential's guess instead, DFT relaxes the crystal into another form, with space group C2/m and 18.56 Å³ per atom, which is 5 meV per atom lower."]}, "run_times": {"this_property": ["Our DFT code, r²SCAN single point with density of states (10 atoms, 10×10×10 k-mesh, 18×18×18 k-mesh for the density of states): 78 s on 16 vCPUs (AMD EPYC)."]}}